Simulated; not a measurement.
{"formula": "Ni(NH3)2C2O4", "space_group": "C2/c", "property": "effective masses", "method": {"name": "r²SCAN+U+rVV10 without spin–orbit coupling or phonons, as the bare bands' conductivity masses, averaged over each edge's carriers at 300 K", "program": "The DFT code and BoltzTraP2 26.3.1"}, "notes": ["A carrier's mass is the harmonic mean over directions.", "The distance to the next band is the least at one k-point, among the states within 0.1 eV of the edge.", "The moments are held in their order, which a real crystal may have lost at 300 K. Another order, even of nearly the same energy, can halve or double a heavy mass.", "Values are capped at 50 mₑ. A heavier mass is only rough, and the interpolation's noise can make it far too light.", "These masses can depend strongly on the U, and with the same U two codes differed by a quarter in one of our tests. Real carriers in such a crystal may hop as small polarons, which are left out.", "Coordinates of k are in the reciprocal axes of the conventional cell.", "The remaining notes are on the crystal's structure and ground state.", "In our tests on oxides of divalent Mn or Ni, the gap in r²SCAN with a U was mostly too narrow, by up to 1.8 eV.", "r²SCAN+U+rVV10 can choose the wrong magnetic order, or give one to a crystal that really has none."], "caution": "Some of these results are doubtful; see the notes after them.", "values": {"electron_mass_mₑ": 4.5, "electron_masses_by_direction_mₑ": {"along c": 2.1, "along b": 5.3, "normal to the bc plane": "over 50"}, "electron_density_of_states_mass_mₑ": 7.5, "effective_density_of_conduction_states_at_300_K_per_cm3": 5.1e+20, "conduction_bottom_at": "zone-boundary point k = (0.5, 0.5, 0)", "distance_to_the_next_conduction_band_of_its_spin_eV": 0.27, "hole_mass_mₑ": 4.5, "hole_masses_by_direction_mₑ": {"along b": 3.4, "at 18° from [101]": 3.7, "at 10° from [10−1]": 9.3}, "hole_density_of_states_mass_mₑ": 4.3, "effective_density_of_valence_states_at_300_K_per_cm3": 2.2e+20, "valence_top_at": "zone-boundary point k = (1, 0, −0.5)", "distance_to_the_next_valence_band_of_its_spin_eV": 0.33}, "structure": {"cell": {"a": 13.055, "b": 6.725, "c": 8.651, "beta": 128.77}, "sites": [["Ni", "4e", 0, 0.2431, 0.25], ["C", "8f", 0.0589, 0.0587, 0.5893], ["O", "8f", 0.0932, 0.2128, 0.549], ["O", "8f", 0.1116, -0.0068, 0.7592], ["N", "8f", 0.1409, 0.441, 0.3093], ["H", "8f", 0.1126, 0.4422, 0.7151], ["H", "8f", 0.1941, 0.5013, 0.9487], ["H", "8f", 0.2084, 0.3636, 0.31]], "relaxed_in": "r²SCAN+U+rVV10 (U = 2.4 eV on Ni)", "starting_structure": "a measured one from the Crystallography Open Database"}, "ground_state": {"method": "r²SCAN+U+rVV10", "program": "dft", "energy_above_hull_meV_per_atom": 37, "magnetic_order": "antiferromagnetic"}, "notes_on_the_results": {"notes": ["Electrons, whose edge lies at the zone-boundary point k = (0.5, 0.5, 0): 2.13 mₑ along c, 5.34 along b and 130 normal to the bc plane, with a harmonic mean of 4.51. Their density-of-states mass, with all bands and valleys, is 7.48 mₑ. At the edge's own wavevector, the next band of its spin lies 0.49 eV higher. Among the states within 0.1 eV of the edge, that vertical distance falls to about 0.27 eV.", "The remaining notes are on the crystal's structure and ground state.", "The lowest calculated mixture of competing phases rests on the fitted energy of Ni, with which that metal's compounds are usually off by 0.1 eV for each of its atoms, and seldom by over 0.3. Alloys and other metal-rich compounds of Ni are left out in r²SCAN+U+rVV10, and one of them might lower the mixture."], "on_the_method": {"known_error": "We have no test on magnets or on bands as narrow as its electrons' and holes', whose masses depend strongly on the functional and the U, and whose real carriers often hop as small polarons."}}, "run_times": {"this_property": ["r²SCAN+U+rVV10 single point with band energies, 5 runs (30 atoms, 144 k-points, spin-polarised): from 32 s (bands at 55 k-points) to 2.2 min (bands at 320 k-points) on 16 vCPUs (AMD EPYC), summing to 7.6 min.", "BoltzTraP2, band interpolation and Boltzmann transport (30 atoms, 8 bands, 529 irreducible k-points): 6 s on 4 vCPUs (AMD EPYC).", "Together these used 2.0 vCPU-hours."]}}